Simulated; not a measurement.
{"series": "Core levels of the secondary amines, as free molecules", "what_changes": "the alkyl groups", "about": "These values are gathered from the members' own records, and the series may have further members that aren't given here. A pair of members is compared in the methods that have both. The methods disagree on it if two put it in opposite orders, each by more than any stated margin, and it's otherwise too close to tell if one is within that margin. Signs are counted likewise. A percentage is null where the mean size is within the margin. Agreement between methods doesn't show that they're right.", "quantities": [{"quantity": "C 1s binding energy from the vacuum level, in eV", "methods_and_checks": ["Plane-wave PAW DFT in VASP 6.6.1, as the difference of total energies with and without a core hole, corrected on a surface for the hole's periodic images. Each functional takes the same structure, which r²SCAN+rVV10 in our DFT code relaxed, mostly from a learned potential's proposal. Each element's binding energies are tied to one measured line, so the functionals' agreement on their size shows little, and it's their changes between members that test them. The runs have a frozen core, and on our test molecules r²SCAN's 2p shifts of Al, Si, P and S were on average 6 to 7% larger than all-electron PySCF's, by up to 0.6 eV, and some metals' were off by as large a share or more. A small shift whose initial- and final-state parts nearly cancel can be off by a larger one. A member with unlike atoms of an element gives the sort that its note names. Unless the quantity names an element, that atom can be of another element from one member to the next, as the one that binds comes first. Outside metals each face has its own zero, its vacuum level, so a change of binding energy between faces includes that of their potentials, and spectra wouldn't show it as it stands. Members can differ in their site and coverage, and their own records have the known errors."], "members": [{"member": "HNMe2", "note": "1s of C bonded to 3 H and N", "r²SCAN": 291.4, "HSE06": 291.42, "RPBE": 291.35, "PBEsol": 291.41}, {"member": "HNEtMe", "note": "1s of C bonded to 3 H and C", "r²SCAN": 290.59, "HSE06": 290.6, "RPBE": 290.56, "PBEsol": 290.62}, {"member": "HNEt2", "note": "1s of C bonded to 3 H and C", "r²SCAN": 290.54, "HSE06": 290.55, "RPBE": 290.51, "PBEsol": 290.58}, {"member": "HNiPr2", "note": "1s of C bonded to 3 H and C", "r²SCAN": 290.33, "HSE06": 290.34, "RPBE": 290.29, "PBEsol": 290.36}, {"member": "HNsBu2", "note": "1s of C bonded to 3 H and C; only 2 of the 4 such atoms; the mean of 1 at 290.11 and 1 at 290.52 in r²SCAN", "r²SCAN": 290.32, "HSE06": 290.33, "RPBE": 290.27, "PBEsol": 290.34}, {"member": "pyrrolidine", "note": "1s of C bonded to 2 H and 2 C", "r²SCAN": 290.44, "HSE06": 290.49, "RPBE": 290.42, "PBEsol": 290.53}], "agreement": {"margin": 0.1, "all methods": {"on_each_member's_sign": {"agree": 6, "disagree": 0}, "on_each_pair's_order": {"agree": 11, "disagree": 0, "too_close_to_tell": 4}}, "HSE06 against r²SCAN": {"on_each_member's_sign": {"agree": 6, "disagree": 0}, "on_each_pair's_order": {"agree": 12, "disagree": 0, "too_close_to_tell": 3}, "mean_difference": 0.0183, "mean_absolute_difference_as_percent_of_the_mean_size": 0.0, "mean_absolute_difference_in_changes_between_members_as_percent_of_their_mean_size": 3.7}, "RPBE against r²SCAN": {"on_each_member's_sign": {"agree": 6, "disagree": 0}, "on_each_pair's_order": {"agree": 12, "disagree": 0, "too_close_to_tell": 3}, "mean_difference": -0.0367, "mean_absolute_difference_as_percent_of_the_mean_size": 0.0, "mean_absolute_difference_in_changes_between_members_as_percent_of_their_mean_size": 3.5}, "PBEsol against r²SCAN": {"on_each_member's_sign": {"agree": 6, "disagree": 0}, "on_each_pair's_order": {"agree": 11, "disagree": 0, "too_close_to_tell": 4}, "mean_difference": 0.0367, "mean_absolute_difference_as_percent_of_the_mean_size": 0.0, "mean_absolute_difference_in_changes_between_members_as_percent_of_their_mean_size": 7.3}}}, {"quantity": "N 1s binding energy from the vacuum level, in eV", "methods_and_checks": ["Plane-wave PAW DFT in VASP 6.6.1, as the difference of total energies with and without a core hole, corrected on a surface for the hole's periodic images. Each functional takes the same structure, which r²SCAN+rVV10 in our DFT code relaxed, mostly from a learned potential's proposal. Each element's binding energies are tied to one measured line, so the functionals' agreement on their size shows little, and it's their changes between members that test them. The runs have a frozen core, and on our test molecules r²SCAN's 2p shifts of Al, Si, P and S were on average 6 to 7% larger than all-electron PySCF's, by up to 0.6 eV, and some metals' were off by as large a share or more. A small shift whose initial- and final-state parts nearly cancel can be off by a larger one. A member with unlike atoms of an element gives the sort that its note names. Unless the quantity names an element, that atom can be of another element from one member to the next, as the one that binds comes first. Outside metals each face has its own zero, its vacuum level, so a change of binding energy between faces includes that of their potentials, and spectra wouldn't show it as it stands. Members can differ in their site and coverage, and their own records have the known errors."], "members": [{"member": "HNMe2", "note": "1s of N bonded to H and 2 C", "r²SCAN": 404.86, "HSE06": 404.88, "RPBE": 404.84, "PBEsol": 404.96}, {"member": "HNEtMe", "note": "1s of N bonded to H and 2 C", "r²SCAN": 404.64, "HSE06": 404.65, "RPBE": 404.61, "PBEsol": 404.74}, {"member": "HNEt2", "note": "1s of N bonded to H and 2 C", "r²SCAN": 404.44, "HSE06": 404.47, "RPBE": 404.4, "PBEsol": 404.54}, {"member": "HNiPr2", "note": "1s of N bonded to H and 2 C", "r²SCAN": 404.12, "HSE06": 404.14, "RPBE": 404.07, "PBEsol": 404.23}, {"member": "HNsBu2", "note": "1s of N bonded to H and 2 C", "r²SCAN": 403.98, "HSE06": 404.0, "RPBE": 403.92, "PBEsol": 404.09}, {"member": "pyrrolidine", "note": "1s of N bonded to H and 2 C", "r²SCAN": 404.53, "HSE06": 404.58, "RPBE": 404.51, "PBEsol": 404.65}], "agreement": {"margin": 0.1, "all methods": {"on_each_member's_sign": {"agree": 6, "disagree": 0}, "on_each_pair's_order": {"agree": 13, "disagree": 0, "too_close_to_tell": 2}}, "HSE06 against r²SCAN": {"on_each_member's_sign": {"agree": 6, "disagree": 0}, "on_each_pair's_order": {"agree": 13, "disagree": 0, "too_close_to_tell": 2}, "mean_difference": 0.025, "mean_absolute_difference_as_percent_of_the_mean_size": 0.0, "mean_absolute_difference_in_changes_between_members_as_percent_of_their_mean_size": 3.8}, "RPBE against r²SCAN": {"on_each_member's_sign": {"agree": 6, "disagree": 0}, "on_each_pair's_order": {"agree": 13, "disagree": 0, "too_close_to_tell": 2}, "mean_difference": -0.0367, "mean_absolute_difference_as_percent_of_the_mean_size": 0.0, "mean_absolute_difference_in_changes_between_members_as_percent_of_their_mean_size": 5.0}, "PBEsol against r²SCAN": {"on_each_member's_sign": {"agree": 6, "disagree": 0}, "on_each_pair's_order": {"agree": 13, "disagree": 0, "too_close_to_tell": 2}, "mean_difference": 0.107, "mean_absolute_difference_as_percent_of_the_mean_size": 0.0, "mean_absolute_difference_in_changes_between_members_as_percent_of_their_mean_size": 2.3}}}]}